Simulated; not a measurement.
{"reaction": "SiCl3(NHtBu) → SiCl3 + NHtBu", "what": "Loss of NHtBu from (tert-butylamino)trichlorosilane as a radical, in the gas", "ligands": {"NHtBu": "tert-butylamido"}, "about": "Each species is calculated as one uncharged molecule in vacuum, in its lowest form found, whatever its form in a real solid, liquid or vapour. Molecules are chosen to fill series, and some have never been made.", "series": ["Loss of NHtBu from MCl3(NHtBu) as a radical, in the gas", "Loss of X from SiCl3X as a radical, in the gas", "Loss of NHtBu from Si(NHtBu)Z3 as a radical, in the gas"], "method": {"program": "The DFT code, in Gaussian basis sets, with all electrons and scalar relativity (X2C).", "structures": "Shapes, conformers and spins were searched with the learned potential OrbMol-v2. The lowest few of each spin were then relaxed in PBE0-D3(BJ), which also gave the harmonic vibrations. That used x2c-TZVPPall on C and H, and the energies' basis on other atoms.", "energies": "Single points on those structures, each with a search for lower electronic states, in x2c-TZVPPall (quadruple zeta from K on) with added diffuse functions, and with no counterpoise correction. Open shells are unrestricted, and so is a singlet where that lowers it. Each species has the spin that is lowest in ωB97M-V, which is the main method. ωB97M(2) is a double hybrid.", "CCSD(T)": "On restricted Hartree–Fock orbitals, in x2c-TZVPPall, plus MP2's change on going to x2c-QZVPPall with added diffuse functions. Hf to Hg instead have cc-pwCVTZ-PP and cc-pwCVQZ-PP, with core potentials. The valence is correlated, with any shells just under it, and the rest is frozen. It isn't extrapolated to a complete basis.", "thermal_terms": "An ideal gas at 1 bar, of rigid rotors with PBE0-D3(BJ)'s unscaled harmonic vibrations. The entropy of modes under about 100 cm⁻¹ is damped by Grimme's formula. Only one conformer counts, so entropies and free energies of floppy molecules are rough. All the methods share these terms, and the spin–orbit shift.", "charges_and_bond_orders": "Intrinsic charges and spin populations come from the DFT code's own form of intrinsic atomic orbitals, and bond orders are Wiberg–Mayer indices in similar orbitals.", "spin_orbit_coupling": "Only degenerate radicals' first-order lowering is counted, from their PBE0 orbitals, or for a free atom from the DFT code's built-in PBE atom."}, "check_against_measurements": "This reaction counts as unchecked, as the check had too few cases like it. On 36 measured main-group bond enthalpies (nearly all to H, halogens or alkyls, and none of them to Ga or In), ωB97M-V is off by a mean of 10 kJ/mol (3.1%), and passes the marks that were set beforehand.", "check_of_the_search": "Of 139 random reactions that were searched again, with 2.5 times the effort and other random starts, 0 of 263 species and 2 of 32 saddles came out over 4 kJ/mol lower. The largest fall in a barrier was 41 kJ/mol (13%). The reaction enthalpies moved by a mean of 0.1 kJ/mol (0.04%). That leaves out 1 whose repeat hadn't ended.", "products_less_reactants": {"enthalpy_at_298_K_kJ_per_mol": {"ωB97M-V": 443.1, "PBE0-D3(BJ)": 416.2, "r²SCAN-D4": 400.9, "ωB97M(2)": 445.1, "CCSD(T)": 439.2}, "agreement": "The 5 values agree on its sign. They span 44 kJ/mol, or 10% of ωB97M-V's.", "its_parts_kJ_per_mol": {"ωB97M-V electronic energy": 456.2, "spin–orbit shift": 0.0, "PBE0-D3(BJ) zero-point energy": -14.9, "heating to 298 K": 1.7}, "PBE0-D3(BJ)_entropy_at_298_K_J_per_mol_K": 194, "ωB97M-V_Gibbs_energy_at_1_bar_kJ_per_mol": {"298 K": 385, "500 K": 344, "700 K": 303}, "D3(BJ)_dispersion's_part_of_PBE0's_value_kJ_per_mol": 19.4}, "the_broken_bond_in_PBE0-D3(BJ)": {"ligand": "NHtBu", "distances_Å": {"Si–N": 1.68}, "bond_order": 0.92, "relaxed_force_constant_N_per_m": 483, "ligand's_intrinsic_charge_e": -0.29, "ligand's_Bader_charge_e": -0.73, "electronic_energy_to_part_the_unrelaxed_fragments_kJ_per_mol": 438, "their_relaxation_afterwards_kJ_per_mol": {"the rest": -2, "the ligand": -8}}, "ceilings_on_the_rate": {"method": "A rough ceiling, as no path was searched: the equilibrium constant, times the rate at which the two products would rejoin if every collision of hard spheres 5 Å across did so, and at most kT/h. A barrier to rejoining, a change of spin or the need to line up makes the real rate lower, perhaps by powers of ten. It's the forward rate alone, in the high-pressure limit, so a small molecule at a reactor's pressure can be far slower, and a surface far faster. The rates aren't checked against measurements, and an error of 10 kJ/mol changes one 8-fold at 300 °C. The methods share their entropies, whose error can be tenfold too, and isn't in the spread.", "200 °C": {"log10_of_the_rate_per_s": {"ωB97M-V": -28.8, "PBE0-D3(BJ)": -25.9, "r²SCAN-D4": -24.2, "ωB97M(2)": -29.1, "CCSD(T)": -28.4}, "spread_across_methods_in_powers_of_ten": 4.9, "in_ωB97M-V": {"set_by": "the products' parting", "ΔH_kJ_per_mol": 442, "log10_of_the_prefactor_of_exp(−ΔH/RT)_per_s": 19.9}}, "300 °C": {"log10_of_the_rate_per_s": {"ωB97M-V": -20.3, "PBE0-D3(BJ)": -17.8, "r²SCAN-D4": -16.5, "ωB97M(2)": -20.5, "CCSD(T)": -19.9}, "spread_across_methods_in_powers_of_ten": 4.0, "in_ωB97M-V": {"set_by": "the products' parting", "ΔH_kJ_per_mol": 441, "log10_of_the_prefactor_of_exp(−ΔH/RT)_per_s": 19.9}}, "400 °C": {"log10_of_the_rate_per_s": {"ωB97M-V": -14.3, "PBE0-D3(BJ)": -12.2, "r²SCAN-D4": -11.0, "ωB97M(2)": -14.4, "CCSD(T)": -14.0}, "spread_across_methods_in_powers_of_ten": 3.4, "in_ωB97M-V": {"set_by": "the products' parting", "ΔH_kJ_per_mol": 440, "log10_of_the_prefactor_of_exp(−ΔH/RT)_per_s": 19.8}}}, "species": [{"species": "SiCl3(NHtBu)", "name": "(tert-butylamino)trichlorosilane", "formula": "C4H10Cl3NSi", "spin": "singlet", "starts_relaxed": {"by the learned potential": 24, "by DFT, until clearly higher": 1}, "in_PBE0-D3(BJ)": {"bonds_to_the_centre": [{"ligand": "Cl", "count": 3, "distances_Å": {"Si–Cl": 2.047}, "bond_order": 0.85, "relaxed_force_constant_N_per_m": 272, "ligand's_intrinsic_charge_e": -0.32}, {"ligand": "NHtBu", "count": 1, "distances_Å": {"Si–N": 1.68}, "bond_order": 0.92, "relaxed_force_constant_N_per_m": 483, "ligand's_intrinsic_charge_e": -0.29}], "angles_degrees": {"Cl–Si–Cl": [105, 108, 109], "Cl–Si–N": [106, 114]}, "centre's_charge_e": {"intrinsic": 1.23, "Bader": 3.02}, "dipole_moment_D": 2.92, "highest_filled_level_eV": -7.56, "orbital_gap_eV": 7.13, "zero_point_energy_kJ_per_mol": 379.9, "entropy_at_298_K_J_per_mol_K": 458, "strongest_harmonic_infrared_bands_[cm⁻¹,km/mol]": [[585, 189], [603, 168], [1067, 94], [1262, 145], [1408, 82]], "atoms_Å": "Si 0.000 0.000 0.000; Cl 0.169 -1.803 0.954; Cl -1.624 -0.182 -1.221; Cl -0.406 1.436 1.388; C 2.892 0.831 -2.657; C 2.283 -0.208 -1.725; C 3.387 -0.927 -0.953; C 1.477 -1.212 -2.537; N 1.397 0.497 -0.788; H 2.112 1.352 -3.214; H 3.571 0.357 -3.368; H 3.465 1.571 -2.092; H 4.073 -1.431 -1.637; H 2.962 -1.672 -0.279; H 3.964 -0.217 -0.356; H 0.695 -0.714 -3.110; H 2.136 -1.734 -3.231; H 1.012 -1.965 -1.897; H 1.818 1.326 -0.394"}}, {"species": "SiCl3", "name": "silicon trichloride", "formula": "Cl3Si", "spin": "doublet", "⟨S²⟩_in_ωB97M-V": 0.752, "starts_relaxed": {"by the learned potential": 16, "by DFT, until clearly higher": 3}, "in_PBE0-D3(BJ)": {"bonds_to_the_centre": [{"ligand": "Cl", "count": 3, "distances_Å": {"Si–Cl": 2.043}, "bond_order": 0.97, "relaxed_force_constant_N_per_m": 277, "ligand's_intrinsic_charge_e": -0.28}], "angles_degrees": {"Cl–Si–Cl": [109]}, "centre's_charge_e": {"intrinsic": 0.83, "Bader": 2.2}, "centre's_intrinsic_spin_population": 0.73, "dipole_moment_D": 0.56, "highest_filled_level_eV": -7.11, "orbital_gap_eV": 3.62, "zero_point_energy_kJ_per_mol": 13.2, "entropy_at_298_K_J_per_mol_K": 320, "strongest_harmonic_infrared_bands_[cm⁻¹,km/mol]": [[162, 2], [237, 5], [470, 19], [586, 336]], "atoms_Å": "Si 0.000 0.000 0.000; Cl 1.492 -1.090 -0.872; Cl 0.584 1.951 0.158; Cl -0.384 -0.747 1.862"}}, {"species": "NHtBu", "name": "tert-butylaminyl radical", "formula": "C4H10N", "smiles": "CC(C)(C)[NH]", "spin": "doublet", "⟨S²⟩_in_ωB97M-V": 0.754}], "run_times": ["search over shapes, conformers and spins, with the learned potential OrbMol-v2, 3 runs (4 to 19 atoms): 11 to 137 s each on 4 vCPUs (AMD EPYC).", "PBE0-D3(BJ) relaxations and vibrations, in the DFT code (19 atoms): 207 s on 8 vCPUs (AMD EPYC).", "single points in four functionals, with PBE0's charges and bond orders, in the DFT code (19 atoms): 310 s on 8 vCPUs (Intel Xeon).", "PBE0-D3(BJ) relaxations and vibrations, in the DFT code, 2 runs (4 to 15 atoms): 48 to 69 s each on 4 vCPUs (AMD EPYC).", "single points in four functionals, with PBE0's charges and bond orders, in the DFT code, 2 runs (4 to 15 atoms): 15 to 65 s each on 4 vCPUs (AMD EPYC).", "CCSD(T) in a triple-zeta basis, and MP2 in a quadruple-zeta one, in the DFT code (19 atoms): 319 s on 32 vCPUs (AMD EPYC).", "CCSD(T) in a triple-zeta basis, and MP2 in a quadruple-zeta one, in the DFT code (4 atoms): 19 s on 8 vCPUs (AMD EPYC).", "CCSD(T) in a triple-zeta basis, and MP2 in a quadruple-zeta one, in the DFT code (15 atoms): 133 s on 16 vCPUs (AMD EPYC).", "PBE0-D3(BJ) single points of the two unrelaxed fragments, in the DFT code (15 atoms): 7 s on 4 vCPUs (AMD EPYC)."]}